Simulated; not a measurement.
{"material": "amorphous SiO₂/largely crystalline HfO₂ with an oxide layer of 75% Gd and 25% Be", "family": "dipole layers between amorphous silica and largely crystalline hafnia", "design": {"dopant": "Be", "codopant": "Gd", "share": 75}, "added_cations_1e14_per_cm2": {"Be": 1.81, "Gd": 5.44}, "method": "Learned potentials made this structure. NEP89 quenched the two films, and PET-MAD relaxed them, and then, with every mass set to 25 u, melted the middle of the stack at 5000 K, held it at 3200 K for 4.5 ps, cooled it to 1400 K in 9 ps and then to 100 K, and relaxed it. r²SCAN in VASP at 420 eV (PAW, Γ point, dipole correction) then relaxed it for up to 12 steps, towards 0.12 eV/Å. Atoms tagged 0 stayed where the potentials put them, and those tagged 2 moved as one body. A threshold shift is the vacuum step of a blank, which is the same stack with a layer of HfO₂, less this stack's. The learned potential is poor for open 4f shells, so it melted Y in place of Gd, and only the DFT relaxation tells the two apart. There Gd is trivalent, with its 4f electrons held in the core, so their levels are left out of the gap. Our DFT code has no PAW file of Eu, Gd or Yb with 4f in the core, so VASP calculated these cells. The undoped ones are our DFT code's.", "check_against_measurements": "This method missed its check: for six elements, differences between mean shifts were 0.32 V off, where 0.25 was allowed and predicting no change gives 0.44. That supports a large change's direction, and not its size. The other quantities are unchecked. No measured shift was compared for Be. Measured with Gd alone, in other stacks: about −0.35 V from a cap of unknown dose, though +0.11 V without the gate's silicon overlayer (Caraveo-Frescas et al., Applied Physics Letters, 2012).", "limits": "There is no silicon channel, gate metal or fixed charge, and the layer was put at the interface by hand. The potentials have no explicit long-range electrostatics. PET-MAD's energies favour large dipoles more than r²SCAN's do, so it probably exaggerates differences between layers. The slab's free faces can set its gap. The melt's height is fixed by an assumed volume for each oxide, which the added thickness mostly repeats.", "note": "This is one small glass. Its step scatters from glass to glass by 0.6 to 1.2 V, depending on the layer, so only the mean of many is a prediction. A state's shares are of its weight inside VASP's PAW spheres, and another division would give other shares.", "zero_of_the_shifts": "The blank only adds HfO₂ to HfO₂, which should shift nothing, yet its vacuum step lies 0.26 ± 0.05 V from that of the stack with no layer, for an unknown cause. So the zero of these shifts is unsure by about that much, and those from the blank were mostly more negative than the measured ones.", "threshold_shift_of_all_cells_V": {"mean": -0.339, "standard_error": 0.062, "cells": 125, "mean_from_the_stack_with_no_layer": -0.072}, "r2SCAN": {"vacuum_step_hafnia_less_silica_eV": -2.166, "slab_gap_eV": 3.948, "highest_filled_state_shares": {"O": 0.93, "Si": 0.0, "Hf": 0.0, "Gd": 0.06, "Be": 0.0}, "lowest_empty_state_shares": {"O": 0.16, "Si": 0.0, "Hf": 0.72, "Gd": 0.12, "Be": 0.0}, "threshold_shift_V": 0.242, "largest_force_left_eV_per_angstrom": 0.139, "dopants": {"Be": {"effective_coordination_number": 3.1, "oxygen_bond_angstrom": 1.573, "share_of_its_oxygens_on_Si": 0.43, "share_of_its_oxygens_on_Hf": 0.71}, "Gd": {"effective_coordination_number": 5.01, "oxygen_bond_angstrom": 2.256, "share_of_its_oxygens_on_Si": 0.5, "share_of_its_oxygens_on_Hf": 0.65}}, "Si_O_Si_bridges": 39, "oxygens_on_one_Si": 18, "O_O_bonds": 0}, "structure_from_the_learned_potentials": {"cell_angstrom": [10.5, 10.5, 29.0], "elements": "O O O O O Si O Si O O O O Si O Si O Si O Si O O O O Si O Si Si Si O Si O O O Si O Si Si O Si Si O O Si O O Si O Si O O O O O O O Si Si O O O O Si O O O O O O Si O O Si O O O O Hf O Hf Hf Hf Hf O O O O O O O Hf O O O O O O Hf O Hf Hf O O O O O O Hf O O O O Hf O Hf O O O Hf O Hf O O O O Hf O O O O O Hf Hf Hf O O Hf Hf O O Hf O Hf Hf Hf O O O Gd Gd Be O O Gd O Gd Gd O Gd O O O Be O", "tags": "1110100010101001100111111110100100011111110100100011001110100000010000101121112222212122212111212212111121221121212122222211221222121111121121121111111111111111111", "positions_angstrom": [[4.257, 3.588, 12.321], [2.517, 7.571, 9.819], [6.447, 3.119, 10.822], [7.817, 4.798, 8.058], [0.76, 2.347, 17.362], [1.522, 1.25, 6.308], [5.402, 3.393, 7.802], [4.64, 0.647, 6.439], [5.286, 9.892, 12.832], [2.52, 8.545, 5.488], [4.276, 4.492, 9.865], [1.077, 5.396, 6.788], [4.452, 0.557, 9.526], [9.558, 6.74, 8.02], [8.636, 4.002, 6.902], [0.643, 7.756, 11.574], [2.007, 6.916, 11.197], [3.071, 0.876, 6.194], [10.462, 2.067, 8.661], [1.525, 5.353, 10.952], [3.023, 7.028, 12.398], [7.594, 6.527, 10.068], [7.574, 0.584, 12.129], [0.327, 4.325, 10.715], [0.41, 6.391, 13.915], [5.522, 0.008, 14.318], [6.422, 10.022, 11.671], [1.106, 8.886, 6.205], [8.864, 6.802, 12.36], [4.436, 5.568, 5.806], [0.708, 10.421, 5.745], [9.296, 1.249, 9.379], [4.964, 9.688, 5.805], [10.241, 6.297, 6.6], [1.336, 2.779, 5.702], [3.339, 9.085, 16.026], [4.839, 3.291, 10.868], [6.6, 7.375, 15.471], [6.035, 6.346, 14.303], [10.229, 7.457, 12.851], [6.383, 6.581, 12.715], [9.598, 4.96, 9.908], [2.011, 4.146, 6.334], [7.55, 7.941, 17.976], [1.316, 8.785, 7.832], [4.153, 4.334, 8.286], [4.109, 1.948, 10.233], [5.995, 3.208, 6.277], [0.04, 7.7, 5.822], [4.352, 5.691, 7.427], [0.892, 3.505, 14.321], [4.718, 9.581, 15.394], [7.597, 3.036, 6.171], [9.241, 5.176, 5.933], [3.102, 10.134, 9.499], [10.155, 2.992, 13.446], [7.47, 7.088, 11.604], [9.753, 3.099, 7.643], [2.555, 8.143, 14.911], [5.626, 4.54, 5.412], [3.855, 8.33, 7.726], [4.02, 8.399, 6.097], [4.667, 7.1, 5.361], [5.421, 1.825, 5.673], [1.115, 1.322, 7.853], [5.691, 10.359, 10.296], [2.792, 3.655, 7.688], [5.012, 0.698, 8.023], [2.661, 8.774, 8.749], [3.067, 4.83, 5.292], [8.894, 2.795, 14.496], [8.626, 5.834, 8.988], [4.253, 0.307, 18.04], [9.024, 5.393, 19.885], [2.239, 1.969, 23.706], [3.384, 2.787, 18.439], [4.073, 9.518, 19.624], [5.73, 2.929, 19.771], [7.489, 8.366, 23.279], [2.237, 5.78, 22.184], [0.489, 8.368, 23.282], [0.489, 3.116, 23.281], [7.489, 6.893, 21.891], [7.85, 2.678, 18.233], [0.488, 9.618, 21.697], [9.259, 10.406, 16.058], [0.489, 1.645, 21.892], [5.74, 7.222, 23.705], [0.489, 4.368, 21.699], [7.445, 9.307, 19.619], [9.237, 9.66, 23.653], [5.585, 8.23, 19.482], [2.432, 5.486, 19.952], [5.829, 0.256, 20.075], [9.238, 1.969, 23.705], [10.209, 1.571, 12.676], [3.989, 8.366, 23.282], [7.488, 1.644, 21.891], [2.244, 1.031, 18.007], [5.738, 5.78, 22.183], [9.322, 7.613, 16.271], [7.325, 5.338, 17.829], [5.741, 5.484, 19.989], [7.069, 10.094, 14.697], [2.238, 7.22, 23.708], [9.154, 8.088, 19.77], [5.738, 0.531, 22.181], [9.238, 7.22, 23.707], [4.038, 5.271, 17.886], [7.239, 10.468, 17.825], [3.986, 4.366, 21.7], [5.855, 1.581, 18.288], [7.488, 9.617, 21.696], [2.408, 6.666, 18.335], [3.987, 9.616, 21.698], [2.401, 0.402, 19.981], [2.236, 9.661, 23.656], [2.238, 0.531, 22.182], [0.489, 6.894, 21.892], [9.239, 0.532, 22.18], [5.738, 1.97, 23.706], [5.738, 4.412, 23.658], [0.527, 7.358, 18.277], [9.092, 0.186, 19.971], [7.488, 3.116, 23.282], [3.989, 1.644, 21.892], [1.657, 5.992, 16.482], [3.988, 6.893, 21.895], [7.486, 4.367, 21.698], [2.236, 4.411, 23.658], [4.071, 4.227, 19.676], [9.239, 5.781, 22.183], [7.372, 4.235, 19.582], [9.969, 3.95, 12.106], [5.523, 3.03, 16.876], [0.44, 9.012, 19.704], [1.058, 4.0, 16.194], [9.238, 4.41, 23.655], [2.424, 8.258, 19.665], [0.636, 7.476, 15.483], [5.739, 9.662, 23.655], [9.126, 6.522, 18.182], [7.828, 9.007, 16.242], [3.989, 3.116, 23.283], [9.743, 4.854, 16.858], [6.504, 4.831, 14.723], [0.589, 10.294, 18.267], [8.363, 2.264, 10.982], [9.047, 0.25, 13.861], [3.343, 7.114, 13.837], [4.426, 6.238, 14.49], [3.034, 3.608, 15.958], [4.577, 3.578, 14.35], [3.701, 8.071, 17.32], [7.773, 3.862, 16.171], [5.67, 6.81, 17.735], [7.254, 8.664, 11.464], [9.391, 1.079, 17.918], [10.084, 8.744, 13.851], [0.671, 2.972, 9.898], [2.327, 10.258, 16.407], [4.018, 3.602, 17.13], [5.266, 1.552, 14.458]]}, "structure_after_r2SCAN": {"cell_angstrom": [10.5, 10.5, 29.0], "elements": "O O O O O Si O Si O O O O Si O Si O Si O Si O O O O Si O Si Si Si O Si O O O Si O Si Si O Si Si O O Si O O Si O Si O O O O O O O Si Si O O O O Si O O O O O O Si O O Si O O O O Hf O Hf Hf Hf Hf O O O O O O O Hf O O O O O O Hf O Hf Hf O O O O O O Hf O O O O Hf O Hf O O O Hf O Hf O O O O Hf O O O O O Hf Hf Hf O O Hf Hf O O Hf O Hf Hf Hf O O O Gd Gd Be O O Gd O Gd Gd O Gd O O O Be O", "tags": "1110100010101001100111111110100100011111110100100011001110100000010000101121112222212122212111212212111121221121212122222211221222121111121121121111111111111111111", "positions_angstrom": [[4.205, 3.515, 12.326], [2.542, 7.567, 9.816], [6.43, 3.144, 10.87], [7.817, 4.798, 8.058], [0.975, 2.093, 17.362], [1.522, 1.25, 6.308], [5.402, 3.393, 7.802], [4.64, 0.647, 6.439], [5.384, 9.718, 12.806], [2.52, 8.545, 5.488], [4.262, 4.464, 9.871], [1.077, 5.396, 6.788], [4.477, 0.514, 9.524], [9.558, 6.74, 8.02], [8.636, 4.002, 6.902], [0.682, 7.634, 11.584], [2.07, 6.852, 11.169], [3.071, 0.876, 6.194], [10.462, 2.067, 8.661], [1.584, 5.306, 10.88], [3.101, 6.923, 12.367], [7.577, 6.525, 10.03], [7.596, 0.555, 12.094], [0.36, 4.308, 10.688], [0.48, 6.12, 13.817], [5.693, -0.257, 14.31], [6.491, 9.947, 11.631], [1.106, 8.886, 6.205], [8.884, 6.629, 12.323], [4.436, 5.568, 5.806], [0.708, 10.421, 5.745], [9.289, 1.256, 9.38], [4.964, 9.688, 5.805], [10.241, 6.297, 6.6], [1.336, 2.779, 5.702], [3.47, 8.886, 15.976], [4.818, 3.266, 10.872], [6.89, 7.142, 15.369], [6.172, 6.172, 14.234], [10.264, 7.235, 12.829], [6.416, 6.461, 12.644], [9.581, 4.96, 9.956], [2.011, 4.146, 6.334], [7.755, 7.684, 17.864], [1.316, 8.785, 7.832], [4.153, 4.334, 8.286], [4.154, 1.892, 10.257], [5.995, 3.208, 6.277], [0.04, 7.7, 5.822], [4.352, 5.691, 7.427], [1.052, 3.268, 14.309], [4.893, 9.277, 15.354], [7.597, 3.036, 6.171], [9.241, 5.176, 5.933], [3.111, 10.123, 9.508], [10.333, 2.817, 13.371], [7.51, 7.02, 11.575], [9.753, 3.099, 7.643], [2.643, 7.968, 14.862], [5.626, 4.54, 5.412], [3.855, 8.33, 7.726], [4.02, 8.399, 6.097], [4.667, 7.1, 5.361], [5.421, 1.825, 5.673], [1.115, 1.322, 7.853], [5.714, 10.268, 10.277], [2.792, 3.655, 7.688], [5.012, 0.698, 8.023], [2.661, 8.774, 8.749], [3.067, 4.83, 5.292], [9.03, 2.597, 14.362], [8.626, 5.834, 8.988], [4.457, 0.042, 18.003], [9.21, 5.072, 19.827], [2.462, 1.597, 23.629], [3.568, 2.513, 18.416], [4.267, 9.221, 19.554], [5.934, 2.624, 19.716], [7.712, 7.995, 23.202], [2.46, 5.408, 22.106], [0.711, 7.996, 23.204], [0.712, 2.744, 23.204], [7.712, 6.522, 21.814], [8.028, 2.4, 18.182], [0.711, 9.246, 21.62], [9.441, 10.246, 15.951], [0.712, 1.273, 21.814], [5.962, 6.85, 23.628], [0.712, 3.996, 21.621], [7.637, 8.999, 19.525], [9.459, 9.289, 23.575], [5.764, 7.941, 19.316], [2.665, 5.17, 19.917], [6.048, -0.068, 20.006], [9.46, 1.597, 23.628], [10.4, 1.423, 12.566], [4.212, 7.995, 23.205], [7.71, 1.272, 21.814], [2.458, 0.774, 17.978], [5.96, 5.408, 22.106], [9.648, 7.437, 16.354], [7.504, 5.076, 17.779], [5.952, 5.164, 19.96], [7.243, 9.824, 14.641], [2.461, 6.848, 23.63], [9.307, 7.775, 19.704], [5.96, 0.159, 22.103], [9.461, 6.848, 23.629], [4.232, 4.99, 17.833], [7.451, 10.19, 17.749], [4.209, 3.994, 21.623], [6.071, 1.292, 18.241], [7.711, 9.246, 21.618], [2.602, 6.371, 18.322], [4.209, 9.245, 21.621], [2.627, 0.095, 19.931], [2.459, 9.29, 23.578], [2.46, 0.16, 22.104], [0.711, 6.523, 21.815], [9.461, 0.16, 22.103], [5.961, 1.599, 23.629], [5.96, 4.04, 23.58], [0.715, 6.923, 18.42], [9.314, -0.168, 19.91], [7.711, 2.744, 23.204], [4.211, 1.272, 21.815], [1.82, 5.726, 16.444], [4.211, 6.521, 21.818], [7.709, 3.995, 21.621], [2.458, 4.039, 23.581], [4.299, 3.94, 19.621], [9.461, 5.409, 22.105], [7.558, 3.945, 19.517], [10.1, 3.866, 12.112], [5.692, 2.762, 16.864], [0.627, 8.662, 19.643], [1.222, 3.727, 16.181], [9.46, 4.038, 23.577], [2.638, 7.953, 19.629], [0.83, 7.146, 15.39], [5.962, 9.29, 23.577], [9.29, 6.24, 18.153], [8.103, 8.775, 16.161], [4.211, 2.744, 23.205], [9.909, 4.583, 16.781], [6.592, 4.636, 14.646], [0.841, 9.948, 18.208], [8.377, 2.3, 10.994], [9.212, 0.042, 13.707], [3.494, 6.995, 13.78], [4.577, 6.198, 14.519], [3.186, 3.338, 15.964], [4.689, 3.3, 14.324], [3.768, 7.853, 17.258], [7.915, 3.582, 16.085], [5.842, 6.576, 17.502], [7.393, 8.615, 11.499], [9.63, 0.813, 17.874], [10.133, 8.476, 13.885], [0.691, 2.97, 9.859], [2.552, 10.151, 16.298], [4.191, 3.33, 17.114], [5.453, 1.292, 14.484]]}, "run_times": ["melt and quench of 2 cells with the learned potential PET-MAD, 64 runs (163 atoms): 2,070 to 7,181 s each on 4 vCPUs (AMD EPYC, Intel Xeon).", "r²SCAN relaxation in VASP, 127 runs (163 atoms): 736 to 7,932 s each on 16 vCPUs (AMD EPYC, Intel Xeon).", "HSE06 single point in VASP, 4 runs (163 atoms): 1,262 to 3,246 s each on 16 vCPUs (AMD EPYC)."]}